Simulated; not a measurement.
{"formula": "Y2AgSe", "space_group": "Cmcm", "property": "electric field gradients and quadrupole couplings", "method": {"name": "r²SCAN", "program": "dft", "known_error": "In our tests on 74 crystals, 83 quadrupole couplings of various elements lay typically 10% from the measured ones, and within 25% four times in five, though small ones can be far off."}, "notes": ["The gradients are for atoms at rest. Vzz is the tensor's principal value of largest size. A site's number counts its element's sites in the structure's order."], "caution": "Some of these results are doubtful; see the notes after them.", "structure": {"cell": {"a": 4.06, "b": 23.256, "c": 4.156}, "sites": [["Y", "4c", 0, 0.07, 0.25], ["Y", "4c", 0, 0.3173, 0.25], ["Ag", "4c", 0, 0.4576, 0.25], ["Se", "4c", 0, 0.1936, 0.25]], "relaxed_in": "r²SCAN", "starting_structure": "a calculated one from the Alexandria database"}, "values": {"sites": {"Y1": {"Vzz_1e21_V_per_m2": -1.37, "asymmetry": 0.45}, "Y2": {"Vzz_1e21_V_per_m2": -4.16, "asymmetry": 0.05}, "Ag": {"Vzz_1e21_V_per_m2": -12.3, "asymmetry": 0.09, "Vzz_axis": "along b"}, "Se": {"Vzz_1e21_V_per_m2": -2.69, "asymmetry": 0.5}}}, "ground_state": {"method": "r²SCAN", "program": "dft", "energy_above_hull_meV_per_atom": 0, "magnetic_order": "none"}, "notes_on_the_results": {"notes": ["By Löwdin's projections, Ag's d orbitals hold 9.73 electrons, and dxy + dx²−y² − (dxz + dyz)/2 − dz² is 0.00, with z along the axis of Vzz. These counts move charge from anions to cations, so they compare only between sites with like neighbours, and to about 0.03 electron. A positive imbalance makes Vzz more positive, but uneven p orbitals, which aren't counted, often outweigh it.", "At Y1, Y2 and Se, a coarser mesh of k-points may change the gradient by up to a quarter, or by 0.04 × 10²¹ V/m² where it is small."]}, "run_times": {"this_property": ["r²SCAN single point with electric field gradients, 2 runs (8 atoms): 22 s (1,404 k-points) and 24 s (2,080 k-points) on 16 vCPUs (AMD EPYC).", "r²SCAN single point (8 atoms, 480 k-points): 36 s on 4 vCPUs (AMD EPYC).", "Together these used 15 vCPU-minutes."]}}